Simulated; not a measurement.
{"formula": "ZnMnCr4Se8", "space_group": "F-43m", "property": "relaxed structure and formation energy", "method": {"name": "r²SCAN", "program": "dft", "known_error": "On compounds other than oxides and halides in our tests, it missed measured formation enthalpies by 0.06 eV per atom and volumes by 1.6% on average. Its competing phases and elements may have used any of our builds. Put on one zero, their energies agreed within 0.13 meV per atom in nine of ten, but about one magnetic run in fifty ended in another state."}, "notes": ["A learned potential took the relaxation's first steps, and DFT finished it. No distortion of lower symmetry was looked for, except any that an order of spins or orbitals brings, so the crystal may be unstable against one.", "The hull is built from a list of measured and predicted phases of these elements, in the same method. Most of those were relaxed by a learned potential and then loosely by DFT, which in a few left the potential's cell as it was.", "In our tests the cohesive energies of 22 transition metals missed by 0.4 eV per atom on average, and a compound carries its elements' errors in proportion.", "A label such as Se1 counts that element's sites, in the structure's order.", "Our list of phases has no other structure of this formula, so none was compared.", "r²SCAN can choose the wrong magnetic order, or give one to a crystal that really has none."], "caution": "Some of these results are doubtful; see the notes after them.", "structure": {"cell": {"a": 10.598}, "sites": [["Zn", "4a", 0, 0, 0], ["Mn", "4c", 0.25, 0.25, 0.25], ["Cr", "16e", 0.6251, 0.6251, 0.6251], ["Se", "16e", 0.3857, 0.3857, 0.3857], ["Se", "16e", 0.8656, 0.8656, 0.8656]], "relaxed_in": "r²SCAN", "before_relaxation": {"source": "a guess, made by putting other elements into another crystal's structure, and relaxing or resizing it with learned potentials", "space_group": "F-43m", "cell": {"a": 10.632}, "sites": [["Zn", "4a", 0, 0, 0], ["Mn", "4c", 0.25, 0.25, 0.25], ["Cr", "16e", 0.6253, 0.6253, 0.6253], ["Se", "16e", 0.3859, 0.3859, 0.3859], ["Se", "16e", 0.8657, 0.8657, 0.8657]]}}, "values": {"formation_energy_eV_per_atom": -0.884, "energy_above_hull_meV_per_atom": 0, "cohesive_energy_eV_per_atom": 3.66, "band_gap_eV": 0.76, "gap_is_direct": false, "least_direct_gap_eV": 1.14, "density_g_per_cm3": 5.36, "volume_Å3_per_atom": 21.25, "magnetic_order": "ferromagnetic", "kind_of_order_is_decided_in_this_method": true, "net_moment_μB_per_formula_unit": 17.0, "dimensions_of_bonding": 3, "is_polar": false, "nearest_neighbours_Å": {"Zn–Se": 2.47, "Mn–Se": 2.49, "Cr–Se": 2.54}, "neighbours": {"Zn": "4 Se at 2.47 Å [ZnSe₄ tetrahedron]", "Mn": "4 Se at 2.49 Å [MnSe₄ tetrahedron]", "Cr": "6 Se (3 at 2.54 and 3 at 2.55 Å) [CrSe₆ octahedron, angles 85 to 95°]", "Se1": "1 Mn at 2.49 Å and 3 Cr at 2.54 Å", "Se2": "1 Zn at 2.47 Å and 3 Cr at 2.55 Å"}, "shortest_distances_of_other_pairs_Å": {"Cr–Cr": 3.74}, "lowest_mixture_of_other_formulas": [{"formula": "Zn3MnCr8Se16", "space_group": "R3m", "share_of_atoms": 0.667, "formation_energy_eV_per_atom": -0.876, "structure_is_from": "the Materials Project"}, {"formula": "MnCr2Se4", "space_group": "Fd-3m", "share_of_atoms": 0.333, "formation_energy_eV_per_atom": -0.9, "structure_is_by_analogy": true}], "energy_above_that_mixture_meV_per_atom": 0}, "notes_on_the_results": {"notes": ["Through its 4 Se, Zn shares corners with 12 Cr. Through its 4 Se, Mn shares corners with 12 Cr. Through its 6 Se, Cr shares edges with 6 Cr, and corners with 3 Zn and 3 Mn.", "The formation energy is relative to hcp Zn, antiferromagnetic δ-Mn (lower in r²SCAN than its usual form), antiferromagnetic bcc Cr and trigonal Se.", "The relaxed crystal is itself among the listed phases, one built by analogy with a form of ZnMnCr₄S₈.", "The gap depends on the magnetic order: on the k-points of the final runs in r²SCAN, an order with opposed spins at +9.5 meV per Mn or Cr atom has a gap about 0.4 eV wider than the given order's.", "The band gap is indirect, from Γ to a point near k = (0.86, 0, 0). Both edges of the gap belong to the majority spin. The least direct gap within one spin lies at a point near k = (0.71, 0, 0). Here k is in the reciprocal axes of the conventional cell.", "Without a U, the gap in r²SCAN of a compound with moments on an open d shell can be several times too narrow."]}, "run_times": {"relaxation_and_ground_state": ["The learned potential PET-OMat, first guess at the structure, which DFT may not use (14 atoms): 9 s on 4 vCPUs (Intel Xeon).", "r²SCAN single point, 9 runs (spin-polarised): from 16 s (14 atoms, 4×4×4 k-mesh, light settings) to 37 s (28 atoms, 32 k-points, light settings) on 4 vCPUs (AMD EPYC), summing to 4.2 min.", "r²SCAN single point, 5 runs (28 atoms, spin-polarised): from 13 s to 25 s (both of those: 32 k-points, light settings) on 16 vCPUs (AMD EPYC), summing to 97 s.", "r²SCAN relaxation, 2 runs (spin-polarised): 16 s (14 atoms, 4×4×4 k-mesh, 5 steps) and 25 s (28 atoms, 25 k-points, 4 steps) on 16 vCPUs (AMD EPYC).", "r²SCAN single point with band energies (14 atoms, 128 k-points, bands at 32 k-points, spin-polarised): 25 s on 16 vCPUs (AMD EPYC).", "r²SCAN single point with band energies (14 atoms, 128 k-points, bands at 14 k-points, spin-polarised): 38 s on 4 vCPUs (AMD EPYC).", "Together these used 63 vCPU-minutes."]}}